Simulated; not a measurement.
{"fragment": "HF", "formula": "HF", "face": "NiAl(100)", "about": "Part of a network of reactions for the thermal atomic layer deposition of NiAl on itself. The slab was cut from the crystal at rev-vdW-DF2's lattice (a = 2.881 Å), and is 8.6 Å thick, with its lowest 57% of atoms held and Al outermost. In rev-vdW-DF2 its surface energy is 26% above that of the lowest face that was tried, (110), at chemical potentials midway between those of the film's equilibria with its two neighbouring solids. In rev-vdW-DF2's tests of this slab with Cl, CO and an adatom, a finer k-mesh than the energies' moved an energy of adsorption by up to 0.02 eV (1.4%), a wider cell (where the site was the same) by 0.007 eV (0.4%), and more held layers by 0.03 eV (1.9%), where the percentages are of those energies' mean size.", "method": "Plane-wave PAW DFT. rev-vdW-DF2 made the structures and vibrations, from starts that learned potentials proposed, and r²SCAN+rVV10, optB88-vdW and RPBE are single points on those structures. optB88-vdW is close kin to rev-vdW-DF2, so their agreement shows little, and RPBE has no dispersion, so it binds large fragments too weakly. A star marks what is adsorbed. Each fragment is alone in its cell on a clean face, where a film that grows is crowded and rough. Energies are electronic, with no zero-point energy unless they say so. The slab is Al48Ni36, with its lowest 48 atoms held, in a cell of 1.00 nm² by 25 Å, with a dipole correction. Its k-mesh is 2×2 shifted for structures and 3×3 shifted for energies, which are extrapolated from a Gaussian smearing of 0.2 eV. Each energy had a search for lower electronic states. rev-vdW-DF2's also tested for a magnet, and the other methods have spin only where it found one. Free molecules and solids were relaxed in rev-vdW-DF2 too, in cells and meshes of their own, and each method has one cutoff for them and the slab. Atoms count as bonded within 1.22 times the sum of their covalent radii plus 0.1 Å, and hollows of different stacking aren't told apart. Wavenumbers are with the slab held still, so by the reduced mass the stretch of a bond to one of its atoms is too low, by up to about half where that atom is much the lighter.", "search": "The learned potential PET-MAD relaxed 32 starts, which were made by docking it at random sites. Another learned potential relaxed 48 more starts. DFT relaxed 3 of the proposed structures.", "known_errors": ["Against 9 binding energies of H, O and small molecules on Ru, Rh and Ir, derived from measurements, the mean absolute error was 0.33 eV (29% of the mean size) in rev-vdW-DF2, 0.49 (43%) in r²SCAN+rVV10, 0.33 (29%) in optB88-vdW and 0.29 (25%) in RPBE. In rev-vdW-DF2, all of them were too strong. RPBE's error is mostly that of NH₃ and two alkanes, which it binds too weakly or not at all. In rev-vdW-DF2, 7 differences between them of over 0.2 eV (0.61 on average) were 25% off, and 100% had the right sign. So rev-vdW-DF2 missed our pass mark (0.2 eV and 25%, with differences under 50% off and 85% right in sign). Trends between faces are barely tested. No measured case had a halogen, a precursor or a large ligand, or was on Mo or a compound.", "A random 75 early fragments were searched again, about three times as hard and from another seed. In rev-vdW-DF2 that found a state over 0.1 eV lower (3% of a mean formation energy) in 6 of them, by at most 0.8 eV. The larger ones among them had had about 50 to 65 starts on PET-MAD, where later ones have 112."], "first_starts_that_became_something_else_on_PET-MAD": {"F* + H*": 30}, "outcome": "No minimum was found in which it stays whole. In rev-vdW-DF2 the lowest of its starts relaxed to F* + H*.", "run_times": ["a search for a fragment's poses with the learned potential PET-MAD (86 atoms): 79 s on 16 vCPUs (Intel Xeon).", "relaxations with a learned potential, and not DFT (86 atoms): 6 s on one shared H100.", "rev-vdW-DF2 relaxation of a slab, 4 runs (84 to 86 atoms): 53 to 268 s each on 16 vCPUs (AMD EPYC, Intel Xeon).", "rev-vdW-DF2 single point on a slab, with a search for lower electronic states, 2 runs (84 atoms): 25 to 516 s each on 16 vCPUs (AMD EPYC, Intel Xeon).", "r²SCAN+rVV10 single point on a slab, with a search for lower electronic states (84 atoms): 214 s on 16 vCPUs (Intel Xeon).", "optB88-vdW single point on a slab, with a search for lower electronic states (84 atoms): 37 s on 16 vCPUs (AMD EPYC).", "RPBE single point on a slab, with a search for lower electronic states (84 atoms): 58 s on 16 vCPUs (Intel Xeon)."]}